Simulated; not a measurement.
{"formula": "Cu5Au4", "space_group": "I4/mmm", "property": "plasma frequency and Fermi velocity", "method": {"name": "r²SCAN", "program": "The DFT code and BoltzTraP2 26.3.1", "known_error": "In our tests on 28 metals, its plasma frequencies missed the measured ones by 13% in the median and were mostly too high, most of all in the magnets Fe and FeSn, at 1.7 and 2.6 times the measured."}, "notes": ["BoltzTraP2 interpolated the bands from 2615 irreducible k-points. The sums over the Fermi surface are at 300 K, without spin–orbit coupling. The plasma frequency is Drude's, unscreened. All electrons are taken to have one mean free path λ, which isn't calculated. Correlations that make electrons heavier are left out."], "structure": {"cell": {"a": 8.149, "c": 3.865}, "sites": [["Cu", "2a", 0, 0, 0], ["Cu", "8h", 0.339, 0.339, 0], ["Au", "8i", 0.316, 0, 0]], "relaxed_in": "r²SCAN", "starting_structure": "a calculated one from the Alexandria database"}, "values": {"plasma_frequency_eV": 7.13, "rms_fermi_velocity_1e5_m_per_s": 9.8, "resistivity_times_mean_free_path_1e-16_ohm_m2": 10.1, "lowest_plasma_frequency_eV": 6.97, "highest_plasma_frequency_eV": 7.44, "resistivity_times_mean_free_path_along_best_axis_1e-16_ohm_m2": 9.28, "resistivity_times_mean_free_path_along_worst_axis_1e-16_ohm_m2": 10.6}, "ground_state": {"method": "r²SCAN", "program": "dft", "energy_above_hull_meV_per_atom": 9, "magnetic_order": "none"}, "notes_on_the_results": {"notes": ["The plasma frequency is 6.97 eV in the ab plane and 7.44 along c, with a root mean square of 7.13. On their own k-mesh, these sums have 0.29 states per eV and atom at the Fermi level.", "The resistivity times λ is 10.6 × 10⁻¹⁶ Ω m² in the ab plane and 9.28 along c, with a harmonic mean of 10.1."]}, "run_times": {"this_property": ["r²SCAN single point with band energies, 2 runs (9 atoms, 360 k-points): 19 s (bands at 78 k-points) and 27 s (bands at 159 k-points) on 4 vCPUs (AMD EPYC).", "r²SCAN single point with band energies, 10 runs (9 atoms, 360 k-points): from 12 s (bands at 383 k-points) to 23 s (bands at 499 k-points) on 16 vCPUs (AMD EPYC), summing to 2.9 min.", "BoltzTraP2, band interpolation and Boltzmann transport, 5 runs (9 atoms, 6 bands): from 11 s (383 irreducible k-points) to 53 s (2,615 irreducible k-points) on 4 vCPUs (AMD EPYC), summing to 1.8 min.", "Together these used 56 vCPU-minutes."]}}